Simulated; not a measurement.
{"formula": "Cs3Nb2AsSe11", "space_group": "Cc", "property": "relaxed structure and ground state", "method": {"name": "rVV10", "program": "VASP 6.6.1", "in_general": "The crystal is relaxed with density functional theory in VASP, a plane-wave PAW code, using rVV10, a nonlocal van der Waals functional, with spin. DFT starts from a learned potential's guess (PET-MAD or PET-OMat) where that lies near the starting structure, and from the starting structure too where the guess goes far. A few collinear magnetic orders are tried wherever a moment survives, and the relaxation keeps the starting symmetry unless such an order lowers it. All this is at 0 K, for perfectly ordered crystals, without zero-point energy, spin–orbit coupling or a Hubbard U. VASP gives the energies, forces and stresses, and our own optimiser moves the atoms and the cell, with the stress corrected for the finite cutoff."}, "values": {"volume_Å3_per_atom": 31.79, "density_g_per_cm3": 4.7, "formation_energy_eV_per_atom": -0.75, "band_gap_eV": 1.04, "least_direct_gap_eV": 1.14, "magnetic_order": "none"}, "structure": {"cell": {"a": 15.411, "b": 13.816, "c": 10.271, "beta": 98.71}, "sites": [["Cs", "4a", 0, 0.0691, 0], ["Cs", "4a", 0.1042, 0.4216, 0.7611], ["Cs", "4a", 0.2486, 0.0752, 0.6693], ["Nb", "4a", 0.1967, 0.2325, 0.2752], ["Nb", "4a", 0.3777, 0.3018, 0.0866], ["As", "4a", 0.4628, 0.1669, 0.8224], ["Se", "4a", 0.0278, 0.1657, 0.6697], ["Se", "4a", 0.0845, 0.3118, 0.0865], ["Se", "4a", 0.1138, 0.3396, 0.4357], ["Se", "4a", 0.129, 0.0861, 0.3311], ["Se", "4a", 0.202, 0.2117, 0.017], ["Se", "4a", 0.2917, 0.4647, 0.0279], ["Se", "4a", 0.3003, 0.4075, 0.2513], ["Se", "4a", 0.3237, 0.258, 0.4783], ["Se", "4a", 0.3647, 0.1696, 0.2909], ["Se", "4a", 0.3867, 0.111, 0.0102], ["Se", "4a", 0.394, 0.3259, 0.831]], "relaxed_in": "rVV10", "starting_structure": "a measured one from the Crystallography Open Database", "before_relaxation": {"space_group": "Cc", "cell": {"a": 15.254, "b": 13.748, "c": 10.187, "beta": 98.37}, "sites": [["Cs", "4a", 0, 0.0683, 0], ["Cs", "4a", 0.1088, 0.4239, 0.7581], ["Cs", "4a", 0.2521, 0.0761, 0.6726], ["Nb", "4a", 0.1986, 0.2302, 0.2736], ["Nb", "4a", 0.3805, 0.2973, 0.0875], ["As", "4a", 0.4662, 0.1649, 0.8272], ["Se", "4a", 0.0277, 0.1669, 0.6697], ["Se", "4a", 0.0895, 0.3078, 0.084], ["Se", "4a", 0.1156, 0.336, 0.4323], ["Se", "4a", 0.1316, 0.0873, 0.3293], ["Se", "4a", 0.2045, 0.2109, 0.0186], ["Se", "4a", 0.2949, 0.4583, 0.0279], ["Se", "4a", 0.3017, 0.4036, 0.2461], ["Se", "4a", 0.3247, 0.2558, 0.4738], ["Se", "4a", 0.3655, 0.17, 0.2918], ["Se", "4a", 0.3957, 0.1104, 0.0126], ["Se", "4a", 0.3973, 0.3198, 0.8341]]}}, "measured": ["Measured at an unlisted temperature: a = 15.254 Å, b = 13.748 Å, c = 10.187 Å and β = 98.37° (Do and Kanatzidis, Journal of Alloys and Compounds 381, 41, 2004; COD 1536475). The relaxed volume is 2.3% larger. In the measured cell, the relaxed fractional coordinates put every atom within 0.10 Å of its measured place. One Se atom's nearest Se in the measured crystal lies at 2.37 Å, and in the relaxed one those two lie 2.47 Å apart. Either the calculation or the measurement may be at fault, since published coordinates are often much less sure than the cell."], "notes_on_the_results": {"notes": ["Relaxed Cs₃Nb₂AsSe₁₁: space group Cc, 34 atoms in the primitive cell, 31.79 Å³ per atom, 4.70 g/cm³", "Neighbours: Cs1 has 11 Se at 3.55 to 4.24 Å [1 more Se at 4.54 Å]. Cs2 has 10 Se at 3.55 to 4.09 Å and 1 As at 4.13 Å [1 more Se at 4.32 Å]. Cs3 has 10 Se at 3.47 to 4.32 Å and 1 As at 3.66 Å [2 more Se at 4.68 to 4.70 Å]. Nb1 has 7 Se at 2.39 to 2.93 Å [distorted NbSe₇ pentagonal bipyramid]. Nb2 has 7 Se at 2.38 to 2.97 Å [distorted NbSe₇ pentagonal bipyramid]. As has 3 Se (1 at 2.44, 1 at 2.45 and 1 at 2.53 Å) and 2 Cs at 3.66 and 4.13 Å. Se1 and Se4 have 1 Nb at 2.38 to 2.39 Å and 4 Cs at 3.47 to 3.80 Å. Se2 has 1 Se at 2.47 Å, 1 Nb at 2.63 Å (Se–Se–Nb 63°) and 3 Cs (1 at 3.66, 1 at 3.72 and 1 at 4.09 Å). Se3 has 1 As at 2.44 Å, 1 Nb at 2.68 Å (As–Se–Nb 101°) and 2 Cs at 3.55 and 3.75 Å. Se5 has 1 Se at 2.47 Å, 2 Nb at 2.68 and 2.97 Å and 4 Cs at 3.67 to 4.28 Å. Se6 and Se8 have 1 Se at 2.41 to 2.44 Å, 1 Nb at 2.64 to 2.66 Å (Se–Se–Nb 63 to 64°) and 2 Cs at 3.50 to 3.72 Å. Se7 and Se9 have 1 Se at 2.41 to 2.44 Å, 2 Nb at 2.65 to 2.93 Å and 2 Cs at 3.70 to 3.96 Å. Se10 and Se11 have 1 As at 2.45 to 2.53 Å, 1 Nb at 2.70 to 2.76 Å (As–Se–Nb 89 to 92°) and 3 Cs at 3.84 to 4.32 Å. The shortest Nb–Nb distance is 3.75 Å.", "Formation energy: −0.750 eV per atom, from bcc Cs (space group Im-3m), bcc Nb (space group Im-3m), grey As (space group R-3m) and trigonal Se (space group P3_121).", "Magnetism: no moments survive from a start with parallel spins.", "Band gap (rVV10): 1.04 eV, indirect, from Γ to a point near k = (0.85, 0, −0.55). The least direct gap is 1.14 eV, at a point near k = (0.75, 0.07, −0.55). Here k is in the reciprocal axes of the conventional cell."]}, "run_times": {"this_calculation": ["The learned potential PET-MAD, first guess at the structure, which DFT may not use (34 atoms): 17 s on 4 vCPUs (AMD EPYC).", "VASP, rVV10 single point, 2 runs (34 atoms): 3.2 min (4 k-points, spin-polarised, light settings) and 8.1 min (24 k-points) on 32 vCPUs (AMD EPYC).", "The learned potential PET-OMat, finite-difference Hessian to precondition DFT's relaxation (34 atoms): 18 s on 4 vCPUs (AMD EPYC).", "VASP, rVV10 relaxation (34 atoms, 4 k-points, 6 steps): 13 min on 32 vCPUs (AMD EPYC).", "VASP, rVV10 single point with band energies (34 atoms, 12 k-points, bands at 110 k-points): 29 min on 32 vCPUs (AMD EPYC).", "Together these used 29 vCPU-hours."]}}